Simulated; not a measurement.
{"subject": "Diffusion of one V adatom on Si(100)-(2×1), with one Cl on each dimer atom", "series": ["Adatoms on Si(100)-(2×1), with one Cl on each dimer atom, in which the adatom changes"], "substrate": "The cell has Cl₈H₁₆Si₅₆ and one adatom, in 10.87 × 10.87 Å at 90°, and is 26.4 Å high. The slab was cut from the bulk crystal, with 7 atomic layers and an H-capped back. The lowest 2 layers and their H are held. Its lattice constants are r²SCAN+rVV10's. The clean slab was relaxed in each semilocal method, also from one random shake, which found nothing lower by over 0.02 eV.", "method": {"r²SCAN+rVV10": "Plane-wave PAW in the DFT code, with a cutoff of 510 eV (the middle of a smooth one), 2 × 2 k-points shifted off Γ, Gaussian smearing of 0.01 eV extrapolated to zero, and a dipole correction. Spin is collinear, with a free moment. Each site and saddle is converged to 0.03 eV/Å on DFT's own forces, and each saddle's DFT curvature along its path is negative or nearly zero, unless a doubt says otherwise. Forces had an SCF tolerance of 1e-6 eV an atom, which is looser than the default. Each energy had the default, and the program's search for lower electronic states.", "rev-vdW-DF2": "Converged in the same way in the same cell, with a cutoff of 510 eV. Its points began at r²SCAN+rVV10's, and it had no search of its own for other sites or paths.", "PBEsol": "Converged in the same way in the same cell, with a cutoff of 510 eV. Its points began at r²SCAN+rVV10's, and it had no search of its own for other sites or paths.", "HSE06+D3(BJ)": "Single points on r²SCAN+rVV10's structures, at 510 eV, with the search for lower electronic states. D3 has its published weights, under which its coefficients can jump along a path, so the barriers are HSE06's without it. Only each route's highest saddle was repeated.", "search": "The learned potential PET-OMat-S v1.0.0, corrected to this case's 32 r²SCAN+rVV10 points, proposed the structures. From 14 unlike places it found 4 sites and traced 6 paths between sites. Exchange with the surface's atoms isn't covered. Every energy here is DFT's, but which sites a saddle joins, and the stability of each point in other directions, rest on that corrected potential. Two uncorrected potentials also relaxed starts on and between the surface's caps. DFT tried 4 proposals of theirs, which gave no site under the lowest until then. One more round let routes stop at minima beneath the surface that lie above the lowest site, and gave no clearly lower route on the corrected potential.", "left_out": "The energies have no zero-point or thermal part, and no spin–orbit coupling. The cell is neutral, and the surface has no defects but those named."}, "known_errors": ["Against 87 measured barriers on flat faces, mostly of metals, r²SCAN+rVV10's median error is 26% (0.08 eV), more often too high than too low, which misses our mark of 20%. Between cases that share an adatom or a substrate and differ by over 0.1 eV, it has the right order in 169 of 186 pairs, with a mean error of 47% of the mean difference. The measurements have errors too, and those of different laboratories sometimes differ severalfold. Only 9 of them aren't on metals (Ge(001), Si(001), TiO2(110), graphene), and there the median error is 31% (0.09 eV), or 26% in PBEsol.", "Against 26 measured adsorption energies of metal atoms, nearly all on metals, r²SCAN+rVV10's median error is 26% (0.53 eV; always guessing the measured median gives 15%), and it binds too strongly in 21. That misses our mark of 10%.", "A harder search from other starts, begun on another potential, was made for 19 random cases of this sort (4 slower ones, on the less symmetric faces above all, had not ended, and may do worse). It changed 1 of 18 barriers by over 0.03 eV (+0.12 eV), and 3 more had a value in only one of the searches. Rearranged structures are only met by chance, and it met one over 0.1 eV below the usual search's lowest in 4 of those cases. In one its lowest site was 0.1 eV (3%) lower.", "Thicker or wider slabs of this sort weren't tried with an adatom."], "meanings": "An adsorption energy is from the clean slab and the free atom, and is negative where the atom binds. A barrier for hopping is the highest saddle on the lowest route that was found from the adatom's lowest site to a copy of it, less that site's energy. A structure counts as rearranged, and not as a site, if an atom of the slab has left its place, or if the adatom lies over 2 Å below where it would touch the slab from above (by covalent radii). The capping Cl isn't counted in that height, so a site may lie between the caps or under them. At a site no such Cl has come off the slab.", "doubts": ["Some of these results are doubtful; see the notes after them."], "energies_eV": {"barrier for hopping, in the easiest direction": {"r²SCAN+rVV10": 0.987, "rev-vdW-DF2": 0.828, "PBEsol": 0.879, "HSE06": 1.063}, "adsorption energy": {"r²SCAN+rVV10": -3.32, "rev-vdW-DF2": -3.313, "PBEsol": -3.956, "HSE06+D3(BJ)": -3.224}, "adsorption energy in the rearranged structure": {"r²SCAN+rVV10": -3.66}}, "agreement_between_methods": ["The barrier for hopping spans 0.235 eV among these 4 methods, or 25% of their mean size.", "The adsorption energy spans 0.732 eV among these 4 methods, or 21% of their mean size.", "They agree on the sign of each energy that more than one of them gives."], "routes_in_r²SCAN+rVV10": {"barrier for hopping, in the easiest direction": "Routes of this height span the whole plane. On the corrected potential one of them has 2 moves, of 3.9 and 3.8 Å, and advances by (5.4, -5.4) Å."}, "sites_and_saddles_in_r²SCAN+rVV10": {"lowest site": {"nearest_neighbours_A": "4 Cl at 2.51, 4 Si at 2.98", "height_over_the_clean_slab's_outermost_atom_A": -0.12, "most_displaced_atom_of_the_slab": "Cl, by 0.21 Å", "adatom's_Bader_charge_e": 1.06, "adatom's_Hirshfeld_moment_muB": 3.15, "cell's_moment_muB": 4.0, "atoms_around_the_adatom_A": "V 0.00 0.00 0.00; Cl 2.51 0.02 0.11; Cl 0.02 2.51 0.11; Cl -0.02 -2.51 0.11; Cl -2.51 -0.02 0.11; Si 2.18 0.51 -1.97; Si 0.51 2.18 -1.97; Si -2.18 -0.51 -1.97; Si -0.51 -2.18 -1.97; Si 1.31 -1.31 -3.11; Si -1.31 1.31 -3.11"}, "saddle of the hop": {"energy_over_the_lowest_site_eV": 0.987, "nearest_neighbours_A": "2 Cl at 2.43, 2 Si at 2.56, 1 Si at 2.69", "height_over_the_clean_slab's_outermost_atom_A": -0.53, "most_displaced_atom_of_the_slab": "Cl, by 0.28 Å", "adatom's_Bader_charge_e": 0.97, "adatom's_Hirshfeld_moment_muB": 3.24, "cell's_moment_muB": 5.0, "adatom's_rough_share_of_the_motion_along_the_path": 0.81, "atoms_around_the_adatom_A": "V 0.00 0.00 0.00; Cl -2.18 -0.91 0.57; Cl 0.91 2.18 0.57; Si 1.28 1.60 -1.53; Si -1.60 -1.28 -1.53; Si -0.65 0.64 -2.53; Si 2.88 -0.16 -1.43; Si 0.15 -2.88 -1.43; Cl 0.60 -3.29 0.56; Cl 3.29 -0.61 0.56; Si 1.95 -1.96 -2.61; Si 0.64 -0.64 -4.05"}, "other site 1": {"energy_over_the_lowest_site_eV": 0.032, "nearest_neighbours_A": "4 Cl at 2.52", "height_over_the_clean_slab's_outermost_atom_A": -0.43, "most_displaced_atom_of_the_slab": "Cl, by 0.26 Å", "adatom's_Hirshfeld_moment_muB": 3.33, "cell's_moment_muB": 4.0, "atoms_around_the_adatom_A": "V 0.00 0.00 0.00; Cl 0.02 2.50 0.32; Cl 2.50 0.03 0.33; Cl -2.50 -0.03 0.32; Cl -0.03 -2.50 0.33; Si 1.39 -1.39 -2.78; Si -1.40 1.40 -2.79; Si 0.51 -3.21 -1.64; Si 3.21 -0.51 -1.64; Si -0.51 3.22 -1.65; Si -3.22 0.52 -1.65; Si 0.00 0.00 -4.05"}, "rearranged structure": {"energy_over_the_lowest_site_eV": -0.34, "nearest_neighbours_A": "1 Cl at 2.22, 1 Si at 2.52, 1 Cl at 2.54, 1 Cl at 2.58", "height_over_the_clean_slab's_outermost_atom_A": 0.52, "most_displaced_atom_of_the_slab": "Cl, by 2.22 Å, with its neighbours 1 V at 2.22 Å", "adatom's_Bader_charge_e": 1.29, "adatom's_Hirshfeld_moment_muB": 2.67, "cell's_moment_muB": 3.0, "highest_filled_and_lowest_empty_level_at_the_sampled_k_points_from_the_vacuum_eV": {"r²SCAN+rVV10": [-5.53, -4.82]}, "atoms_around_the_adatom_A": "V 0.00 0.00 0.00; Cl -0.60 1.40 1.61; Si 0.36 0.82 -2.36; Cl -2.14 -1.29 -0.47; Cl 2.16 -1.35 -0.43; Si 2.04 -0.87 -2.55; Si -2.11 -1.96 -2.53; Si -1.26 -0.16 -3.75"}}, "clean_surface": {"band_edges_on_a_Γ_centred_2x2_mesh_from_the_vacuum_eV": {"r²SCAN+rVV10": [-6.15, -4.9], "HSE06+D3(BJ)": [-6.49, -4.8]}, "the_same_at_the_k_points_of_the_adatom's_runs,_which_can_miss_the_edges": {"r²SCAN+rVV10": [-6.22, -4.71], "HSE06+D3(BJ)": [-6.55, -4.6]}}, "free_atom": {"moment_muB": {"r²SCAN+rVV10": 5.0, "rev-vdW-DF2": 5.0, "PBEsol": 5.0, "HSE06+D3(BJ)": 5.0}, "has_fractional_occupations_in": ["rev-vdW-DF2", "PBEsol"], "note": "Each is that method's lowest state, while the real atom has 3 unpaired electrons (by ASE's table)."}, "notes_on_the_results": {"doubts": ["r²SCAN+rVV10 converged on a lower minimum than the one given, which the search's last paths don't include, so it may have missed a lower site.", "On the corrected potential, an endless route that avoids the lowest site has its top above that site by only 0.55 eV in r²SCAN+rVV10. So diffusion over long distances may need less than the barrier here, which includes leaving that site.", "The search met a structure in which the atom has gone beneath the surface, or displaced or reacted with its atoms, and which is 0.34 eV lower in r²SCAN+rVV10. So any barriers are those of a metastable adatom, and the barrier to that structure, which wasn't calculated, may be lower.", "In r²SCAN+rVV10 a path between sites that is lower than the hop leads down into a rearranged structure, on the corrected potential. It wasn't counted as a hop, so the atom may well sink or react before it hops, and no rates are given.", "In r²SCAN+rVV10 the lowest site and other site 1 have partly filled or nearly touching levels, so the energy and moment there may depend on the cell and the k-mesh, and no polaron was sought.", "In HSE06+D3(BJ) the lowest site and saddle of the hop have partly filled or nearly touching levels, so the energy and moment there may depend on the cell and the k-mesh, and no polaron was sought."]}, "run_times": ["r²SCAN+rVV10 relaxation of a clean slab (80 atoms): 61 s on 16 vCPUs (AMD EPYC).", "search for sites and paths on the learned potential PET-OMat-S v1.0.0 (81 atoms): 429 s on 8 vCPUs (AMD EPYC).", "r²SCAN+rVV10 single points that steer the search in the DFT code, 13 runs (81 atoms): 13 to 24 s each on one H100.", "search for sites and paths on the learned potential PET-OMat-S v1.0.0, corrected to the DFT points so far, 6 runs (81 atoms): 156 to 1,332 s each on 8 vCPUs (AMD EPYC, Intel Xeon).", "r²SCAN+rVV10 points that settle a minimum, and its search for lower states, in the DFT code, 5 runs (81 atoms): 28 to 48 s each on one H100.", "r²SCAN+rVV10 points that settle a saddle, and its search for lower states, in the DFT code (81 atoms): 44 s on one H100.", "search for sites between the caps, on the learned potential PET-OMat-S v1.0.0 (81 atoms): 96 s on 16 vCPUs (AMD EPYC).", "search for sites between the caps, on the learned potential PET-MAD-S v1.6.0 (81 atoms): 120 s on 16 vCPUs (Intel Xeon).", "r²SCAN+rVV10 single point of a clean slab, with the search for lower states, in the DFT code (80 atoms): 48 s on 16 vCPUs (AMD EPYC).", "r²SCAN+rVV10 states of a free atom in the DFT code (1 atoms): 96 s on 8 vCPUs (AMD EPYC).", "r²SCAN+rVV10 single point of a clean slab, for its band edges, in the DFT code (80 atoms): 9 s on one H200.", "r²SCAN+rVV10 single points for the adatom's vibrations in the DFT code, 2 runs (81 atoms): 21 to 22 s each on one H100.", "rev-vdW-DF2 relaxation of a clean slab, 2 runs (80 atoms): 29 to 65 s each on 16 vCPUs (AMD EPYC).", "rev-vdW-DF2 single point of a clean slab, with the search for lower states, in the DFT code (80 atoms): 61 s on 16 vCPUs (AMD EPYC).", "rev-vdW-DF2 states of a free atom in the DFT code (1 atoms): 82 s on 8 vCPUs (AMD EPYC).", "rev-vdW-DF2 points that settle a minimum, and its search for lower states, in the DFT code, 2 runs (81 atoms): 32 to 50 s each on one H100.", "rev-vdW-DF2 points that settle a saddle, and its search for lower states, in the DFT code (81 atoms): 28 s on one H100.", "PBEsol relaxation of a clean slab, 2 runs (80 atoms): 17 to 48 s each on 16 vCPUs (AMD EPYC).", "PBEsol single point of a clean slab, with the search for lower states, in the DFT code (80 atoms): 51 s on 16 vCPUs (AMD EPYC).", "PBEsol states of a free atom in the DFT code (1 atoms): 27 s on 8 vCPUs (AMD EPYC).", "PBEsol points that settle a minimum, and its search for lower states, in the DFT code, 2 runs (81 atoms): 26 to 33 s each on one H100.", "PBEsol points that settle a saddle, and its search for lower states, in the DFT code (81 atoms): 35 s on one H100.", "HSE06+D3(BJ) single point of a clean slab, with the search for lower states, in the DFT code (80 atoms): 27 s on one H200.", "HSE06+D3(BJ) states of a free atom in the DFT code (1 atoms): 191 s on 8 vCPUs (Intel Xeon).", "HSE06+D3(BJ) single point of a clean slab, for its band edges, in the DFT code (80 atoms): 8 s on one H200.", "HSE06+D3(BJ) single points, with the search for lower states, in the DFT code (81 atoms): 67 s on one H100."]}